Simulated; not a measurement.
{"material": "amorphous SiO₂/largely crystalline HfO₂ with an oxide layer of 50% Dy and 50% P", "family": "dipole layers between amorphous silica and largely crystalline hafnia", "design": {"dopant": "Dy", "codopant": "P", "share": 50}, "added_cations_1e14_per_cm2": {"Dy": 3.63, "P": 3.63}, "method": "Learned potentials made this structure. NEP89 quenched the two films, and PET-MAD relaxed them, and then, with every mass set to 25 u, melted the middle of the stack at 5000 K, held it at 3200 K for 4.5 ps, cooled it to 1400 K in 9 ps and then to 100 K, and relaxed it. r²SCAN in our DFT code at 500 eV (PAW, Γ point, dipole correction) then relaxed it for up to 12 steps, towards 0.12 eV/Å. Atoms tagged 0 stayed where the potentials put them, and those tagged 2 moved as one body. The undoped stacks' and crystalline oxides' values were calculated beforehand in our DFT code, with the same PAW files. A threshold shift is the vacuum step of a blank, which is the same stack with a layer of HfO₂, less this stack's. The learned potential is poor for open 4f shells, so it melted Y in place of Dy, and only the DFT relaxation tells the two apart. There Dy is trivalent, with its 4f electrons held in the core, so their levels are left out of the gap. In trials with P alone, no chain of bonds joined the silica to the hafnia in 3 of 16 cells. The shift of such a cell is that of two separate faces with the oxide between them, and not of a bonded gate stack.", "check_against_measurements": "This method missed its check: for six elements, differences between mean shifts were 0.32 V off, where 0.25 was allowed and predicting no change gives 0.44. That supports a large change's direction, and not its size. The other quantities are unchecked. Measured with Dy alone, in other stacks: about −0.25 V from a 1 nm cap, of which an unknown share reached the interface (Van Elshocht et al., Journal of Vacuum Science and Technology B 27, 209, 2009). No measured shift was compared for P.", "limits": "There is no silicon channel, gate metal or fixed charge, and the layer was put at the interface by hand. The potentials have no explicit long-range electrostatics. PET-MAD's energies favour large dipoles more than r²SCAN's do, so it probably exaggerates differences between layers. The slab's free faces can set its gap. The melt's height is fixed by an assumed volume for each oxide, which the added thickness mostly repeats.", "note": "This is one small glass. Its step scatters from glass to glass by 0.6 to 1.2 V, depending on the layer, so only the mean of many is a prediction. A state's shares are as our DFT code divides it among the atoms, and another division would give other shares.", "caution": "Some of these results are doubtful; see the notes after them.", "zero_of_the_shifts": "The blank only adds HfO₂ to HfO₂, which should shift nothing, yet its vacuum step lies 0.26 ± 0.05 V from that of the stack with no layer, for an unknown cause. So the zero of these shifts is unsure by about that much, and those from the blank were mostly more negative than the measured ones. This layer's mean shift is negative from the blank and positive from the stack with no layer, so the calculation doesn't show which way it moves a threshold.", "threshold_shift_of_all_cells_V": {"mean": -0.204, "standard_error": 0.08, "cells": 128, "mean_from_the_stack_with_no_layer": 0.061}, "r2SCAN": {"vacuum_step_hafnia_less_silica_eV": -1.367, "slab_gap_eV": 3.499, "highest_filled_state_shares": {"Si": 0.0, "O": 0.94, "Hf": 0.06, "Dy": 0.0, "P": 0.0}, "lowest_empty_state_shares": {"Si": 0.0, "O": 0.49, "Hf": 0.5, "Dy": 0.0, "P": 0.0}, "threshold_shift_V": 0.207, "largest_force_left_eV_per_angstrom": 0.182, "dopants": {"Dy": {"effective_coordination_number": 5.17, "oxygen_bond_angstrom": 2.268, "share_of_its_oxygens_on_Si": 0.33, "share_of_its_oxygens_on_Hf": 0.43}, "P": {"effective_coordination_number": 3.95, "oxygen_bond_angstrom": 1.535, "share_of_its_oxygens_on_Si": 0.31, "share_of_its_oxygens_on_Hf": 0.31}}, "Si_O_Si_bridges": 42, "oxygens_on_one_Si": 12, "O_O_bonds": 0}, "structure_from_the_learned_potentials": {"cell_angstrom": [10.5, 10.5, 30.0], "elements": "Si Si O O Si O Si O Si Si O O O O O O Si O O Si O O Si O O O O O Si O O O O Si O O Si Si O O Si O Si Si O O Si Si O O O O O O Si O O O O O O O Si O O Si O Si Si O O Si O O O O O O Hf O Hf O O O Hf O O O O O O O Hf O O Hf O O O Hf O Hf Hf Hf Hf O Hf O Hf Hf O Hf O O O O O Hf O O Hf Hf O O Hf Hf O O O O O O O O O Hf Hf O O O Hf O Hf Hf O O Dy O Dy Dy O P O O O P O Dy O O P P O O O O O O", "tags": "010100001110000111011110010011111110011000011100010101100011100111101110222111122111211111221222111121221221211221212112212121111211122211211112111111111111111111111111", "positions_angstrom": [[4.026, 0.804, 6.192], [8.605, 4.769, 10.182], [7.85, 9.579, 5.346], [8.125, 6.254, 9.792], [6.425, 9.243, 6.103], [7.815, 1.216, 8.559], [9.622, 6.257, 6.021], [5.628, 2.714, 8.839], [6.759, 9.045, 10.729], [2.832, 2.611, 10.746], [10.023, 3.248, 12.87], [0.784, 2.546, 5.501], [5.471, 4.987, 5.552], [0.204, 5.222, 5.32], [9.85, 6.064, 7.639], [6.13, 7.773, 9.933], [7.09, 2.323, 9.462], [1.886, 9.959, 9.669], [6.724, 6.075, 7.613], [6.625, 6.414, 9.203], [10.16, 4.585, 9.787], [3.628, 3.882, 10.201], [0.87, 4.063, 12.787], [9.876, 7.841, 5.674], [8.093, 5.905, 5.511], [7.025, 8.98, 12.343], [2.8, 4.302, 5.44], [1.184, 4.244, 7.513], [7.414, 6.148, 15.567], [7.16, 1.902, 10.988], [1.588, 6.097, 9.427], [2.163, 1.94, 9.431], [7.683, 5.872, 13.996], [4.773, 4.065, 9.101], [5.632, 5.265, 9.722], [3.598, 0.368, 7.725], [8.024, 10.09, 8.469], [1.802, 6.402, 11.036], [5.675, 5.827, 12.354], [4.524, 2.376, 6.036], [1.084, 0.961, 5.804], [5.212, 10.276, 5.719], [9.383, 9.387, 5.915], [6.724, 9.942, 13.677], [6.536, 3.495, 13.504], [3.948, 1.617, 11.409], [1.238, 4.073, 5.901], [2.177, 0.593, 8.514], [4.113, 4.438, 7.692], [5.431, 0.364, 13.082], [6.049, 7.687, 5.705], [5.67, 10.232, 10.495], [2.629, 0.649, 5.323], [8.131, 9.463, 9.954], [6.939, 4.948, 12.904], [6.734, 9.429, 7.705], [9.28, 9.691, 7.521], [1.032, 0.646, 7.392], [7.92, 3.687, 9.227], [1.861, 3.116, 11.9], [1.419, 7.954, 11.258], [10.432, 10.447, 5.222], [4.257, 4.004, 6.135], [7.899, 0.491, 14.075], [8.037, 4.586, 11.718], [2.003, 9.444, 11.221], [9.191, 9.913, 17.229], [0.467, 5.274, 8.533], [4.642, 0.182, 11.646], [6.3, 9.101, 14.99], [3.558, 9.491, 11.68], [6.55, 6.152, 6.018], [5.455, 9.74, 23.966], [7.92, 8.321, 22.623], [2.905, 9.864, 24.079], [2.174, 6.318, 20.149], [8.365, 2.609, 20.427], [0.292, 1.256, 22.164], [5.191, 1.841, 17.36], [10.428, 9.892, 24.122], [9.756, 1.317, 23.769], [3.45, 1.501, 18.371], [0.092, 8.103, 22.004], [10.016, 3.433, 15.756], [9.523, 4.655, 23.636], [3.24, 6.641, 16.855], [7.465, 8.084, 18.791], [1.8, 8.678, 17.672], [0.38, 3.854, 19.412], [0.171, 4.717, 21.962], [3.016, 6.521, 24.007], [7.944, 4.469, 22.452], [4.053, 1.112, 20.309], [0.52, 2.98, 23.916], [8.389, 6.347, 24.097], [6.676, 9.925, 22.396], [4.77, 0.916, 15.758], [7.788, 4.673, 16.258], [0.61, 1.258, 17.936], [1.577, 6.798, 18.074], [5.484, 1.265, 22.16], [5.482, 8.331, 19.486], [4.159, 8.203, 23.517], [1.849, 2.976, 22.39], [7.365, 9.024, 16.908], [2.672, 8.23, 22.103], [1.561, 9.927, 22.473], [3.247, 4.429, 18.448], [4.211, 1.017, 23.77], [7.738, 1.019, 19.365], [9.308, 10.179, 19.893], [9.582, 7.996, 23.674], [0.329, 6.407, 23.978], [8.32, 6.352, 20.941], [2.75, 4.768, 22.162], [4.683, 3.515, 16.179], [5.737, 1.707, 24.778], [1.801, 2.831, 18.491], [4.21, 9.716, 20.054], [8.607, 2.927, 24.478], [6.885, 6.295, 22.579], [9.212, 4.36, 20.389], [7.995, 0.837, 23.048], [2.854, 2.954, 20.476], [4.279, 4.904, 23.671], [3.726, 5.07, 20.264], [6.875, 9.909, 20.429], [5.765, 1.733, 19.539], [10.404, 7.731, 19.09], [3.436, 2.981, 23.84], [5.521, 8.029, 21.799], [4.929, 6.333, 19.231], [1.558, 10.153, 20.405], [5.508, 6.733, 23.953], [2.689, 1.112, 22.248], [1.643, 6.431, 22.408], [4.664, 5.267, 17.171], [1.849, 3.392, 16.53], [5.968, 4.26, 24.458], [0.665, 5.579, 16.619], [0.553, 9.888, 18.738], [5.238, 5.038, 21.878], [8.873, 8.164, 20.2], [6.797, 2.774, 23.538], [3.832, 4.538, 13.391], [0.885, 5.509, 12.023], [8.207, 2.234, 12.751], [8.239, 2.608, 17.654], [4.079, 8.432, 15.634], [4.441, 2.47, 14.223], [5.84, 6.332, 15.943], [7.712, 4.052, 17.668], [5.327, 8.7, 17.53], [1.257, 10.334, 12.387], [4.031, 7.051, 13.832], [1.714, 0.151, 13.922], [1.289, 4.507, 14.356], [9.654, 1.248, 16.171], [2.592, 1.387, 13.877], [3.365, 6.236, 11.543], [4.172, 5.908, 12.866], [0.782, 4.25, 15.818], [2.449, 9.457, 14.513], [6.826, 0.496, 17.579], [6.226, 3.991, 18.091], [0.406, 0.452, 14.641], [8.237, 7.38, 16.122], [8.464, 4.97, 18.615]]}, "structure_after_r2SCAN": {"cell_angstrom": [10.5, 10.5, 30.0], "elements": "Si Si O O Si O Si O Si Si O O O O O O Si O O Si O O Si O O O O O Si O O O O Si O O Si Si O O Si O Si Si O O Si Si O O O O O O Si O O O O O O O Si O O Si O Si Si O O Si O O O O O O Hf O Hf O O O Hf O O O O O O O Hf O O Hf O O O Hf O Hf Hf Hf Hf O Hf O Hf Hf O Hf O O O O O Hf O O Hf Hf O O Hf Hf O O O O O O O O O Hf Hf O O O Hf O Hf Hf O O Dy O Dy Dy O P O O O P O Dy O O P P O O O O O O", "tags": "010100001110000111011110010011111110011000011100010101100011100111101110222111122111211111221222111121221221211221212112212121111211122211211112111111111111111111111111", "positions_angstrom": [[4.026, 0.804, 6.192], [8.595, 4.717, 10.167], [7.85, 9.579, 5.346], [8.142, 6.221, 9.789], [6.425, 9.243, 6.103], [7.815, 1.216, 8.559], [9.622, 6.257, 6.021], [5.628, 2.714, 8.839], [6.725, 9.027, 10.682], [2.843, 2.6, 10.703], [9.948, 3.108, 12.291], [0.784, 2.546, 5.501], [5.471, 4.987, 5.552], [0.204, 5.222, 5.32], [9.85, 6.064, 7.639], [6.126, 7.747, 9.898], [7.086, 2.306, 9.47], [1.866, 9.887, 9.555], [6.724, 6.075, 7.613], [6.648, 6.391, 9.198], [10.153, 4.556, 9.756], [3.651, 3.86, 10.182], [0.728, 3.973, 12.555], [9.876, 7.841, 5.674], [8.093, 5.905, 5.511], [6.972, 8.96, 12.288], [2.8, 4.302, 5.44], [1.184, 4.244, 7.513], [7.213, 5.739, 15.458], [7.143, 1.834, 10.986], [1.589, 6.089, 9.404], [2.13, 1.92, 9.437], [7.568, 5.604, 13.896], [4.792, 4.067, 9.086], [5.653, 5.249, 9.728], [3.598, 0.368, 7.725], [8.024, 10.09, 8.469], [1.711, 6.384, 11.015], [5.504, 5.815, 12.369], [4.524, 2.376, 6.036], [1.084, 0.961, 5.804], [5.212, 10.276, 5.719], [9.383, 9.387, 5.915], [6.548, 9.822, 13.636], [6.266, 3.351, 13.286], [3.911, 1.574, 11.407], [1.238, 4.073, 5.901], [2.177, 0.593, 8.514], [4.113, 4.438, 7.692], [5.269, 0.246, 13.036], [6.049, 7.687, 5.705], [5.591, 10.177, 10.436], [2.629, 0.649, 5.323], [8.109, 9.46, 9.95], [6.73, 4.816, 12.774], [6.734, 9.429, 7.705], [9.28, 9.691, 7.521], [1.032, 0.646, 7.392], [7.925, 3.652, 9.188], [1.965, 3.151, 11.899], [1.298, 7.924, 11.211], [10.432, 10.447, 5.222], [4.257, 4.004, 6.135], [7.622, 0.438, 14.131], [7.872, 4.515, 11.636], [1.884, 9.402, 11.103], [8.873, 9.428, 16.945], [0.467, 5.274, 8.533], [4.548, 0.092, 11.574], [6.135, 8.837, 14.832], [3.419, 9.456, 11.624], [6.55, 6.152, 6.018], [5.056, 9.225, 23.61], [7.522, 7.805, 22.268], [2.506, 9.348, 23.723], [1.781, 5.782, 19.742], [7.926, 2.103, 20.189], [-0.107, 0.751, 21.815], [4.776, 1.266, 17.041], [10.029, 9.376, 23.766], [9.358, 0.802, 23.413], [3.029, 0.933, 18.076], [-0.304, 7.582, 21.647], [9.615, 3.007, 15.247], [9.125, 4.139, 23.28], [2.858, 6.159, 16.593], [7.049, 7.573, 18.577], [1.482, 8.27, 17.292], [-0.004, 3.223, 19.176], [-0.213, 4.211, 21.63], [2.618, 6.006, 23.651], [7.546, 3.954, 22.096], [3.658, 0.604, 20.0], [0.121, 2.465, 23.56], [7.991, 5.831, 23.741], [6.278, 9.41, 22.04], [4.188, 0.248, 15.544], [7.542, 4.211, 16.029], [0.23, 0.779, 17.576], [1.197, 6.368, 17.725], [5.086, 0.749, 21.804], [5.071, 7.848, 19.212], [3.761, 7.688, 23.162], [1.451, 2.461, 22.034], [7.034, 8.558, 16.695], [2.274, 7.715, 21.747], [1.162, 9.411, 22.117], [2.986, 3.813, 18.115], [3.813, 0.502, 23.414], [7.346, 0.557, 19.068], [8.883, 9.677, 19.575], [9.183, 7.48, 23.318], [-0.069, 5.891, 23.622], [8.009, 5.846, 20.664], [2.351, 4.253, 21.807], [4.405, 2.972, 15.929], [5.338, 1.192, 24.422], [1.431, 2.305, 18.174], [3.784, 9.2, 19.861], [8.208, 2.411, 24.122], [6.487, 5.78, 22.224], [8.834, 3.829, 20.106], [7.597, 0.321, 22.692], [2.484, 2.435, 20.154], [3.88, 4.389, 23.316], [3.347, 4.54, 19.903], [6.42, 9.475, 20.085], [5.354, 1.214, 19.156], [10.048, 7.281, 18.729], [3.037, 2.466, 23.485], [5.134, 7.485, 21.444], [4.521, 5.852, 18.876], [1.123, 9.643, 20.061], [5.109, 6.218, 23.598], [2.291, 0.597, 21.893], [1.244, 5.915, 22.053], [4.314, 4.842, 16.858], [1.383, 2.964, 16.257], [5.569, 3.744, 24.102], [0.168, 5.107, 16.399], [0.147, 9.42, 18.364], [4.848, 4.507, 21.522], [8.542, 7.651, 19.889], [6.398, 2.258, 23.182], [3.697, 4.569, 13.534], [0.756, 5.483, 11.945], [8.137, 2.186, 12.782], [7.964, 2.214, 17.462], [3.542, 8.519, 15.536], [4.13, 2.31, 13.909], [5.642, 5.894, 15.812], [7.382, 3.634, 17.446], [4.95, 8.414, 17.316], [1.04, 10.374, 12.103], [3.848, 7.103, 13.804], [1.291, 0.105, 13.686], [0.984, 4.258, 14.166], [9.128, 0.839, 15.933], [2.229, 1.292, 13.784], [3.237, 6.17, 11.569], [4.021, 5.91, 12.914], [0.351, 3.837, 15.526], [1.889, 9.349, 14.289], [6.578, 0.14, 17.174], [5.908, 3.597, 17.839], [-0.094, 0.423, 14.222], [8.034, 6.939, 16.069], [8.146, 4.565, 18.377]]}, "notes_on_the_results": {"known_limit": "Where our DFT code holds a lanthanide's 4f shell in the core, it uses pslibrary's PAW files with an added f projector. That projector was set by agreement with VASP, so a repeat in VASP isn't wholly independent. "}, "run_times": ["melt and quench of 2 cells with the learned potential PET-MAD, 64 runs (168 atoms): 2,572 to 6,268 s each on 4 vCPUs (AMD EPYC, Intel Xeon).", "r²SCAN relaxation in our DFT code, 128 runs (168 atoms): 143 to 1,090 s each on 16 vCPUs (AMD EPYC, Intel Xeon).", "HSE06 single point in our DFT code, 4 runs (168 atoms): 658 to 1,428 s each on 16 vCPUs (AMD EPYC, Intel Xeon)."]}